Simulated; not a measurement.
{"material": "amorphous Lu₅₀Ta₅₀ oxide", "nominal_atomic_percent": {"Lu": 16.67, "O": 66.67, "Ta": 16.67}, "how_its_cells_were_made": "The learned potential PET-MAD-S 1.6 cooled 6 melts of about 102 atoms (starting temperature 4200 to 4500 K) at 93 to 99 K/ps, with its pressure corrected to DFT's, to 45% of their starting temperature, and then to 300 K in a few ps. VASP, in r²SCAN+rVV10 without spin, then relaxed each glass's atoms and volume at 0 K. Springs kept the hot anions from pairing. So fast a quench leaves more disorder than a real glass has, and the composition may really crystallise or unmix.", "cell": "Number 6 of 6. One cell's values scatter about the glass's.", "atoms_in_the_cell": {"Lu": 17, "O": 68, "Ta": 17}, "structure": {"method": "A learned potential's quench, last relaxed in r²SCAN+rVV10 by our DFT code.", "cubic_cell_side_angstrom": 11.26, "positions_angstrom": {"Lu": [[5.22, 1.45, 6.52], [1.3, 0.73, 5.67], [2.53, 6.11, 5.63], [3.55, 10.15, 4.27], [3.62, 1.0, 1.19], [0.8, 10.3, 1.86], [9.83, 1.66, 3.99], [7.93, 4.41, 3.65], [5.35, 5.53, 0.68], [8.26, 7.07, 0.98], [5.98, 9.37, 1.73], [0.92, 8.54, 8.16], [8.91, 10.87, 6.61], [7.61, 1.54, 0.5], [5.79, 5.26, 7.18], [3.18, 6.12, 9.54], [3.19, 9.53, 10.57]], "O": [[7.34, 4.67, 5.73], [1.84, 8.63, 0.89], [1.56, 5.55, 0.21], [10.28, 11.24, 8.81], [0.9, 2.14, 9.78], [3.8, 7.2, 0.06], [6.19, 7.38, 1.06], [2.47, 4.42, 4.27], [9.45, 3.53, 4.94], [1.57, 6.98, 3.15], [7.59, 11.05, 1.95], [3.44, 2.77, 2.72], [7.68, 0.1, 10.22], [0.18, 4.67, 2.76], [3.41, 2.06, 10.48], [5.47, 10.81, 3.55], [5.74, 1.61, 1.66], [1.07, 6.61, 9.04], [9.23, 9.41, 4.99], [0.21, 4.36, 9.92], [4.67, 5.16, 5.2], [1.7, 10.44, 8.9], [10.65, 6.97, 0.97], [5.21, 5.12, 9.44], [6.21, 7.36, 7.43], [8.08, 2.4, 2.73], [3.81, 5.61, 2.36], [9.06, 2.86, 10.8], [7.64, 4.34, 8.26], [4.67, 10.48, 0.45], [4.83, 3.27, 7.6], [2.55, 11.19, 2.68], [8.26, 8.94, 11.22], [3.81, 6.37, 7.39], [5.63, 2.42, 4.45], [1.23, 4.89, 6.71], [10.54, 8.29, 9.71], [8.08, 0.26, 4.35], [7.82, 1.84, 6.73], [10.27, 0.02, 2.64], [10.62, 10.7, 11.22], [7.91, 8.54, 2.63], [3.72, 4.29, 11.15], [10.72, 9.41, 6.86], [3.5, 0.49, 5.73], [10.44, 0.77, 5.77], [1.42, 2.11, 7.2], [10.66, 8.72, 3.01], [1.33, 7.8, 6.17], [6.47, 10.93, 6.93], [1.41, 2.69, 1.19], [1.22, 9.99, 4.61], [7.43, 5.12, 0.37], [6.04, 4.54, 2.64], [4.04, 8.51, 2.72], [10.17, 3.55, 7.72], [9.34, 5.8, 10.12], [3.06, 8.22, 8.82], [6.42, 3.0, 10.45], [2.57, 4.04, 8.97], [5.37, 1.15, 8.85], [10.64, 6.85, 4.75], [1.87, 11.21, 0.1], [9.02, 5.96, 2.75], [4.06, 8.7, 5.84], [8.15, 9.72, 8.42], [5.14, 9.5, 9.02], [0.77, 2.03, 4.0]], "Ta": [[11.17, 8.71, 5.16], [0.57, 0.31, 9.9], [1.88, 3.61, 10.84], [4.48, 4.19, 3.62], [8.13, 4.25, 10.13], [1.54, 3.36, 3.02], [4.59, 8.19, 7.52], [8.91, 10.0, 3.18], [4.72, 3.15, 9.53], [0.82, 3.64, 7.97], [9.31, 9.76, 9.98], [11.18, 6.25, 10.47], [8.59, 3.49, 6.67], [6.54, 1.11, 3.3], [6.44, 10.83, 8.81], [2.94, 7.34, 1.81], [10.86, 6.53, 2.91]]}}, "density": {"method": "The volume that VASP's r²SCAN+rVV10 gave after the learned potential's quench.", "known_error": "It was 4% from the measured density (root mean square) in 45 oxide glasses and dense films.", "g_per_cm3": 8.3}, "thermal_conductivity": {"method": "Calculated by the harmonic theory of Allen and Feldman, in r²SCAN+rVV10 without spin, by our plane-wave PAW DFT code. That relaxed the cell's atoms again at its volume, to 0.003 eV/Å, and found its force constants by perturbation theory, at 500 eV and Γ. They were interpolated to 4×4×4 wavevectors, with the long-ranged forces of the Born charges. A mode's diffusivity sums its couplings to the others by the heat flux, and we gave that sum's delta function a Gaussian's standard deviation of 1 meV, which is four spacings of the lower half of the modes. The modes have Bose–Einstein statistics, and the structure is frozen at every temperature. Anharmonicity, the long free paths of sound waves, any electrons' heat and a film's interfaces are left out.", "known_error": "It usually reads low, and it failed its check on films. For about 55 bulk oxide glasses at room temperature, it gave a median 0.8 of the measured value, and 0.65 to 1.1 for eight in ten. About a quarter of those were measured as diffusivities, which we multiplied by our own heat capacities. For 19 oxide and nitride films the median was 0.8 too, but that range was 0.5 to 1.6, and it predicted the changes between one laboratory's films no better than assuming none. In–Zn and In–Ga–Zn oxides read 0.45 to 0.75, and no oxide of Hf or Zr could be checked. Other temperatures are nearly unchecked, and the cold values can be much lower still, as Si₃N₄'s was at 100 K.", "at_300_k_w_per_m_k": 0.61, "along_x_y_and_z_at_300_k_w_per_m_k": [0.652, 0.604, 0.575], "by_temperature_w_per_m_k": {"100 K": 0.329, "150 K": 0.43, "200 K": 0.508, "250 K": 0.567, "300 K": 0.61, "400 K": 0.666, "500 K": 0.698, "600 K": 0.718}}, "dielectric_response": {"method": "Perturbation theory in r²SCAN+rVV10 by our DFT code, on a shifted 2×2×2 mesh, with the ions' part from the harmonic modes at Γ. One soft mode can dominate that part in a cell.", "known_error": "These weren't themselves checked against measurements. In 356 oxide cells both constants were a median 2% above those of a method in VASP, whose static constant erred by about 25% against measured oxides. That one was 1.6 to 1.8 times too high for five of nine films with much La or Zr, and only 0.4 to 0.6 of the four highest measured constants, those of Nb₂O₅, SrTa₂O₆, LaLuO₃ and a bismuth borate.", "electronic_dielectric_constant": 3.94, "static_dielectric_constant": 15.6, "mean_born_charges_e": {"Lu": 3.8, "O": -2.31, "Ta": 5.46}}, "run_times": ["r²SCAN+rVV10 relaxation, perturbation theory with a field and Allen–Feldman sums in our DFT code (102 atoms): 772 s on 16 vCPUs (AMD EPYC)."]}